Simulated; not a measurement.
{"material": "amorphous Al₀.₉Hf₀.₁O₁.₅₅ on 4H-SiC", "family": "amorphous insulators on GaN and silicon carbide", "design": {"channel": "4H-SiC", "host": "Al", "guest": "Hf", "share": 0.1, "nitrogen": 0}, "what": "one periodic stack of amorphous Al₀.₉Hf₀.₁O₁.₅₅ and 4H-SiC(0001), with two interfaces", "formula": "Al40Hf4C120H24O80Si120", "method": "Quenched from the melt with the learned potential PET-MAD, and partly relaxed in r²SCAN with the channel's inner planes held. The barriers use this stack's line-up, HSE06 edges for the channel, and dielectric-dependent PBE0 edges for the vibrating glass. The channel is two mirrored halves, whose backs are capped with hydrogen and face each other across a gap.", "check_against_measurements": {"summary": "Barriers for holes were compared with 18 photoemission values from three groups, mostly of simple oxides on GaN. A change of insulator within one group's values was 0.63 eV off, against 1.03 eV for predicting no change, but among the metal oxides alone it was hardly better than predicting no change. Barriers for electrons failed the same check (1.6 eV off, no better than no change), and oxynitrides, the interface's own dipole and the other properties are unchecked.", "properties": {"barrier for holes": {"bar": "missed, with an error in a change of 0.63 eV, where 0.5 was allowed and predicting no change gives 1.03", "least_change_taken_as_resolved": "0.65 eV"}}, "failed": {"barrier for electrons": "an error in a change of 1.63 eV, against a bar of 0.50 and 1.60 for predicting no change"}}, "caveats": ["The hybrid's gaps of these glasses can miss those of real films by about 2 eV either way. Silica's is 9.9 eV against a measured 8.9 (Afanas'ev and Stesmans, 2000), and MgO's barriers on GaN are 2.3 eV for holes and 0.1 for electrons, against a measured 1.2 and 2.8 (Supardan and colleagues, 2019)."], "caution": "Some of these results are doubtful; see the notes after them.", "against_photoemission": "This very pair wasn't compared. In the check's Al₂O₃ on 4H-SiC, the insulator's conduction edge over the channel's valence edge is 0.82 eV below one group's measured value, and the barrier for holes is 0.71 eV above one group's measured value. This design may miss by another amount.", "quench_ps": 13.8, "barriers_ev": {"electrons": 0.803, "holes": 3.167}, "r2scan_gap_at_one_k_point_ev": 2.398, "largest_force_left_ev_angstrom": 0.053, "structure_from_learned_potential": {"lattice_angstrom": [[9.228, 5.328, 0.0], [-9.228, 5.328, 0.0], [0.0, 0.0, 44.302]], "sites_fractional": [["Si", 0.0032, 0.5042, 0.6179], ["Si", 0.1747, 0.8371, 0.6193], ["Si", 0.0008, 0.995, 0.6193], ["Si", 0.1741, 0.3278, 0.6185], ["Si", 0.33, 0.6637, 0.6204], ["Si", 0.3413, 0.1649, 0.6156], ["Si", 0.5017, 0.4979, 0.6183], ["Si", 0.6725, 0.8401, 0.6193], ["Si", 0.5052, 0.0018, 0.6182], ["Si", 0.6729, 0.3387, 0.6182], ["Si", 0.8352, 0.6686, 0.6183], ["Si", 0.8429, 0.1692, 0.6188], ["C", 0.1699, 0.6693, 0.6042], ["C", 0.3399, 0.9995, 0.6032], ["C", 0.1696, 0.1614, 0.6042], ["C", 0.3358, 0.4991, 0.6054], ["C", 0.5015, 0.8321, 0.606], ["C", 0.5053, 0.3353, 0.6033], ["C", 0.6673, 0.6689, 0.6053], ["C", 0.838, 0.0022, 0.604], ["C", 0.674, 0.1698, 0.6055], ["C", 0.8362, 0.5031, 0.6039], ["C", 0.0039, 0.832, 0.6049], ["C", 0.0076, 0.335, 0.6055], ["Si", 0.1673, 0.6675, 0.5619], ["Si", 0.3342, 0.9993, 0.5611], ["Si", 0.1664, 0.1654, 0.5616], ["Si", 0.3335, 0.5, 0.5621], ["Si", 0.4998, 0.8327, 0.5624], ["Si", 0.5011, 0.334, 0.5612], ["Si", 0.6664, 0.6672, 0.562], ["Si", 0.834, 0.0004, 0.5617], ["Si", 0.668, 0.1672, 0.562], ["Si", 0.8338, 0.501, 0.5615], ["Si", 0.0007, 0.8329, 0.562], ["Si", 0.0014, 0.3333, 0.562], ["C", 0.1667, 0.5, 0.5477], ["C", 0.3333, 0.8333, 0.5477], ["C", 0.1667, 1.0, 0.5477], ["C", 0.3333, 0.3333, 0.5477], ["C", 0.5, 0.6667, 0.5477], ["C", 0.5, 0.1667, 0.5477], ["C", 0.6667, 0.5, 0.5477], ["C", 0.8333, 0.8333, 0.5477], ["C", 0.6667, 1.0, 0.5477], ["C", 0.8333, 0.3333, 0.5477], ["C", 0.0, 0.6667, 0.5477], ["C", 0.0, 0.1667, 0.5477], ["Si", 0.1667, 0.5, 0.5049], ["Si", 0.3333, 0.8333, 0.5049], ["Si", 0.1667, 1.0, 0.5049], ["Si", 0.3333, 0.3333, 0.5049], ["Si", 0.5, 0.6667, 0.5049], ["Si", 0.5, 0.1667, 0.5049], ["Si", 0.6667, 0.5, 0.5049], ["Si", 0.8333, 0.8333, 0.5049], ["Si", 0.6667, 1.0, 0.5049], ["Si", 0.8333, 0.3333, 0.5049], ["Si", 0.0, 0.6667, 0.5049], ["Si", 0.0, 0.1667, 0.5049], ["C", 0.1667, 0.6667, 0.4907], ["C", 0.3333, 0.0, 0.4907], ["C", 0.1667, 0.1667, 0.4907], ["C", 0.3333, 0.5, 0.4907], ["C", 0.5, 0.8333, 0.4907], ["C", 0.5, 0.3333, 0.4907], ["C", 0.6667, 0.6667, 0.4907], ["C", 0.8333, 0.0, 0.4907], ["C", 0.6667, 0.1667, 0.4907], ["C", 0.8333, 0.5, 0.4907], ["C", 0.0, 0.8333, 0.4907], ["C", 0.0, 0.3333, 0.4907], ["Si", 0.1667, 0.6667, 0.4481], ["Si", 0.3333, 0.0, 0.4481], ["Si", 0.1667, 0.1667, 0.4481], ["Si", 0.3333, 0.5, 0.4481], ["Si", 0.5, 0.8333, 0.4481], ["Si", 0.5, 0.3333, 0.4481], ["Si", 0.6667, 0.6667, 0.4481], ["Si", 0.8333, 0.0, 0.4481], ["Si", 0.6667, 0.1667, 0.4481], ["Si", 0.8333, 0.5, 0.4481], ["Si", 0.0, 0.8333, 0.4481], ["Si", 0.0, 0.3333, 0.4481], ["C", 1.0, 0.5, 0.434], ["C", 0.1667, 0.8333, 0.434], ["C", 0.0, 0.0, 0.434], ["C", 0.1667, 0.3333, 0.434], ["C", 0.3333, 0.6667, 0.434], ["C", 0.3333, 0.1667, 0.434], ["C", 0.5, 0.5, 0.434], ["C", 0.6667, 0.8333, 0.434], ["C", 0.5, 1.0, 0.434], ["C", 0.6667, 0.3333, 0.434], ["C", 0.8333, 0.6667, 0.434], ["C", 0.8333, 0.1667, 0.434], ["Si", 1.0, 0.5, 0.3912], ["Si", 0.1667, 0.8333, 0.3912], ["Si", 0.0, 0.0, 0.3912], ["Si", 0.1667, 0.3333, 0.3912], ["Si", 0.3333, 0.6667, 0.3912], ["Si", 0.3333, 0.1667, 0.3912], ["Si", 0.5, 0.5, 0.3912], ["Si", 0.6667, 0.8333, 0.3912], ["Si", 0.5, 1.0, 0.3912], ["Si", 0.6667, 0.3333, 0.3912], ["Si", 0.8333, 0.6667, 0.3912], ["Si", 0.8333, 0.1667, 0.3912], ["C", 0.1667, 0.6667, 0.377], ["C", 0.3333, 0.0, 0.377], ["C", 0.1667, 0.1667, 0.377], ["C", 0.3333, 0.5, 0.377], ["C", 0.5, 0.8333, 0.377], ["C", 0.5, 0.3333, 0.377], ["C", 0.6667, 0.6667, 0.377], ["C", 0.8333, 0.0, 0.377], ["C", 0.6667, 0.1667, 0.377], ["C", 0.8333, 0.5, 0.377], ["C", 0.0, 0.8333, 0.377], ["C", 0.0, 0.3333, 0.377], ["H", 0.1667, 0.6667, 0.3529], ["H", 0.3333, 0.0, 0.3529], ["H", 0.1667, 0.1667, 0.3529], ["H", 0.3333, 0.5, 0.3529], ["H", 0.5, 0.8333, 0.3529], ["H", 0.5, 0.3333, 0.3529], ["H", 0.6667, 0.6667, 0.3529], ["H", 0.8333, 0.0, 0.3529], ["H", 0.6667, 0.1667, 0.3529], ["H", 0.8333, 0.5, 0.3529], ["H", 0.0, 0.8333, 0.3529], ["H", 0.0, 0.3333, 0.3529], ["Si", 0.0, 0.5082, 1.0], ["Si", 0.1659, 0.8414, 0.9998], ["Si", 0.9961, 0.0023, 1.0], ["Si", 0.1658, 0.3419, 0.9988], ["Si", 0.3297, 0.6722, 0.9989], ["Si", 0.3353, 0.1754, 0.9994], ["Si", 0.4982, 0.5064, 0.0008], ["Si", 0.6693, 0.8439, 0.9983], ["Si", 0.5012, 0.0094, 0.9977], ["Si", 0.6665, 0.3428, 0.0004], ["Si", 0.8334, 0.6724, 0.9998], ["Si", 0.8353, 0.1725, 1.0], ["C", 0.1659, 0.6743, 0.0139], ["C", 0.334, 0.0067, 0.0133], ["C", 0.1659, 0.1723, 0.0125], ["C", 0.3315, 0.5065, 0.0142], ["C", 0.4987, 0.8398, 0.0123], ["C", 0.4997, 0.3391, 0.0148], ["C", 0.6671, 0.674, 0.0134], ["C", 0.834, 0.0071, 0.0149], ["C", 0.6677, 0.1734, 0.013], ["C", 0.8332, 0.5059, 0.0144], ["C", 0.9997, 0.8382, 0.0144], ["C", 0.9998, 0.3401, 0.0139], ["Si", 0.1667, 0.6681, 0.0567], ["Si", 0.3336, 0.001, 0.0564], ["Si", 0.1666, 0.1678, 0.0561], ["Si", 0.3328, 0.5011, 0.0567], ["Si", 0.4998, 0.8344, 0.0558], ["Si", 0.4999, 0.334, 0.057], ["Si", 0.6669, 0.6683, 0.0563], ["Si", 0.8334, 0.0011, 0.0569], ["Si", 0.6667, 0.1674, 0.0563], ["Si", 0.8333, 0.5009, 0.0569], ["Si", 1.0, 0.834, 0.0568], ["Si", 0.0, 0.3343, 0.0566], ["C", 0.1667, 0.5, 0.0709], ["C", 0.3333, 0.8333, 0.0709], ["C", 0.1667, 1.0, 0.0709], ["C", 0.3333, 0.3333, 0.0709], ["C", 0.5, 0.6667, 0.0709], ["C", 0.5, 0.1667, 0.0709], ["C", 0.6667, 0.5, 0.0709], ["C", 0.8333, 0.8333, 0.0709], ["C", 0.6667, 1.0, 0.0709], ["C", 0.8333, 0.3333, 0.0709], ["C", 0.0, 0.6667, 0.0709], ["C", 0.0, 0.1667, 0.0709], ["Si", 0.1667, 0.5, 0.1137], ["Si", 0.3333, 0.8333, 0.1137], ["Si", 0.1667, 1.0, 0.1137], ["Si", 0.3333, 0.3333, 0.1137], ["Si", 0.5, 0.6667, 0.1137], ["Si", 0.5, 0.1667, 0.1137], ["Si", 0.6667, 0.5, 0.1137], ["Si", 0.8333, 0.8333, 0.1137], ["Si", 0.6667, 1.0, 0.1137], ["Si", 0.8333, 0.3333, 0.1137], ["Si", 0.0, 0.6667, 0.1137], ["Si", 0.0, 0.1667, 0.1137], ["C", 0.1667, 0.6667, 0.1279], ["C", 0.3333, 0.0, 0.1279], ["C", 0.1667, 0.1667, 0.1279], ["C", 0.3333, 0.5, 0.1279], ["C", 0.5, 0.8333, 0.1279], ["C", 0.5, 0.3333, 0.1279], ["C", 0.6667, 0.6667, 0.1279], ["C", 0.8333, 0.0, 0.1279], ["C", 0.6667, 0.1667, 0.1279], ["C", 0.8333, 0.5, 0.1279], ["C", 0.0, 0.8333, 0.1279], ["C", 0.0, 0.3333, 0.1279], ["Si", 0.1667, 0.6667, 0.1705], ["Si", 0.3333, 0.0, 0.1705], ["Si", 0.1667, 0.1667, 0.1705], ["Si", 0.3333, 0.5, 0.1705], ["Si", 0.5, 0.8333, 0.1705], ["Si", 0.5, 0.3333, 0.1705], ["Si", 0.6667, 0.6667, 0.1705], ["Si", 0.8333, 0.0, 0.1705], ["Si", 0.6667, 0.1667, 0.1705], ["Si", 0.8333, 0.5, 0.1705], ["Si", 0.0, 0.8333, 0.1705], ["Si", 0.0, 0.3333, 0.1705], ["C", 1.0, 0.5, 0.1846], ["C", 0.1667, 0.8333, 0.1846], ["C", 0.0, 0.0, 0.1846], ["C", 0.1667, 0.3333, 0.1846], ["C", 0.3333, 0.6667, 0.1846], ["C", 0.3333, 0.1667, 0.1846], ["C", 0.5, 0.5, 0.1846], ["C", 0.6667, 0.8333, 0.1846], ["C", 0.5, 1.0, 0.1846], ["C", 0.6667, 0.3333, 0.1846], ["C", 0.8333, 0.6667, 0.1846], ["C", 0.8333, 0.1667, 0.1846], ["Si", 1.0, 0.5, 0.2273], ["Si", 0.1667, 0.8333, 0.2273], ["Si", 0.0, 0.0, 0.2273], ["Si", 0.1667, 0.3333, 0.2273], ["Si", 0.3333, 0.6667, 0.2273], ["Si", 0.3333, 0.1667, 0.2273], ["Si", 0.5, 0.5, 0.2273], ["Si", 0.6667, 0.8333, 0.2273], ["Si", 0.5, 1.0, 0.2273], ["Si", 0.6667, 0.3333, 0.2273], ["Si", 0.8333, 0.6667, 0.2273], ["Si", 0.8333, 0.1667, 0.2273], ["C", 0.1667, 0.6667, 0.2416], ["C", 0.3333, 0.0, 0.2416], ["C", 0.1667, 0.1667, 0.2416], ["C", 0.3333, 0.5, 0.2416], ["C", 0.5, 0.8333, 0.2416], ["C", 0.5, 0.3333, 0.2416], ["C", 0.6667, 0.6667, 0.2416], ["C", 0.8333, 0.0, 0.2416], ["C", 0.6667, 0.1667, 0.2416], ["C", 0.8333, 0.5, 0.2416], ["C", 0.0, 0.8333, 0.2416], ["C", 0.0, 0.3333, 0.2416], ["H", 0.1667, 0.6667, 0.2657], ["H", 0.3333, 0.0, 0.2657], ["H", 0.1667, 0.1667, 0.2657], ["H", 0.3333, 0.5, 0.2657], ["H", 0.5, 0.8333, 0.2657], ["H", 0.5, 0.3333, 0.2657], ["H", 0.6667, 0.6667, 0.2657], ["H", 0.8333, 0.0, 0.2657], ["H", 0.6667, 0.1667, 0.2657], ["H", 0.8333, 0.5, 0.2657], ["H", 0.0, 0.8333, 0.2657], ["H", 0.0, 0.3333, 0.2657], ["O", 0.4908, 0.1496, 0.7486], ["O", 0.9623, 0.8492, 0.7123], ["O", 0.6581, 0.3273, 0.7959], ["Al", 0.5369, 0.8499, 0.9011], ["O", 0.9874, 0.1736, 0.9159], ["Al", 0.4908, 0.7625, 0.781], ["O", 0.4789, 0.3202, 0.8403], ["O", 0.6824, 0.3623, 0.6547], ["O", 0.3626, 0.6402, 0.7214], ["O", 0.6747, 0.8643, 0.8673], ["Al", 0.024, 0.2402, 0.6804], ["O", 0.9253, 0.3479, 0.8038], ["O", 0.9751, 0.9807, 0.9633], ["O", 0.9878, 0.675, 0.9197], ["O", 0.1004, 0.4158, 0.6984], ["Al", 0.6494, 0.434, 0.8248], ["O", 0.3716, 0.0543, 0.8054], ["O", 0.1828, 0.3, 0.6558], ["O", 0.3059, 0.658, 0.962], ["O", 0.6574, 0.5019, 0.9163], ["O", 0.1218, 0.6757, 0.7094], ["O", 0.0354, 0.8821, 0.8104], ["O", 0.8135, 0.6737, 0.6557], ["Al", 0.8457, 0.459, 0.7875], ["O", 0.8423, 0.1728, 0.962], ["O", 0.4894, 0.904, 0.7614], ["O", 0.3513, 0.1866, 0.9621], ["Al", 0.5329, 0.5534, 0.9035], ["Al", 0.145, 0.5817, 0.6786], ["Al", 0.1103, 0.1381, 0.895], ["Al", 0.9663, 0.7243, 0.8355], ["Al", 0.6053, 0.5467, 0.7708], ["O", 0.3598, 0.164, 0.6525], ["Al", 0.1975, 0.9868, 0.7856], ["O", 0.7787, 0.5685, 0.7627], ["Al", 0.019, 0.0345, 0.824], ["O", 0.1378, 0.0087, 0.9165], ["O", 0.8281, 0.343, 0.9226], ["Al", 0.664, 0.5319, 0.6797], ["Al", 0.1447, 0.6589, 0.9349], ["O", 0.3109, 0.0214, 0.8705], ["O", 0.8457, 0.5437, 0.8233], ["O", 0.2017, 0.1221, 0.7568], ["O", 0.5695, 0.7924, 0.8162], ["Hf", 0.1361, 0.4806, 0.7926], ["Al", 0.8417, 0.8791, 0.8781], ["Al", 0.6718, 0.0194, 0.6768], ["Al", 0.662, 0.1752, 0.9333], ["Al", 0.0999, 0.0403, 0.7203], ["O", 0.6363, 0.9204, 0.7116], ["Al", 0.8223, 0.5136, 0.9351], ["O", 0.2745, 0.419, 0.8148], ["O", 0.9816, 0.9758, 0.6557], ["O", 0.6449, 0.0848, 0.8201], ["Al", 0.2639, 0.29, 0.7826], ["O", 0.8081, 0.5121, 0.7032], ["O", 0.2844, 0.8215, 0.9125], ["Al", 0.5603, 0.7341, 0.7189], ["O", 0.9997, 0.5083, 0.6541], ["O", 0.4422, 0.3753, 0.7652], ["O", 0.2443, 0.2423, 0.8677], ["Al", 0.3355, 0.137, 0.8413], ["O", 0.3958, 0.9362, 0.7092], ["O", 0.5131, 0.0101, 0.6559], ["Al", 0.4999, 0.3521, 0.9403], ["O", 0.847, 0.8651, 0.9161], ["O", 0.5057, 0.0353, 0.9607], ["O", 0.6867, 0.8716, 0.9627], ["Al", 0.4029, 0.2418, 0.7329], ["Al", 0.6353, 0.6975, 0.8391], ["Al", 0.8423, 0.8337, 0.6785], ["O", 0.6935, 0.8707, 0.6568], ["O", 0.4429, 0.8599, 0.8668], ["Al", 0.5885, 0.0506, 0.7335], ["O", 0.6684, 0.0204, 0.9157], ["Al", 0.6959, 0.3263, 0.693], ["O", 0.5119, 0.1979, 0.9179], ["O", 0.6879, 0.1673, 0.7016], ["O", 0.1195, 0.7306, 0.8499], ["Al", 0.9797, 0.8339, 0.9383], ["O", 0.3747, 0.3981, 0.9168], ["O", 0.6729, 0.6838, 0.6996], ["O", 0.6637, 0.3594, 0.963], ["O", 0.3203, 0.3511, 0.7118], ["O", 0.9938, 0.0265, 0.8633], ["O", 0.6143, 0.5698, 0.8103], ["Hf", 0.2871, 0.7867, 0.7397], ["O", 0.0115, 0.5509, 0.7659], ["Al", 0.3122, 0.5112, 0.9384], ["O", 0.0006, 0.516, 0.9628], ["Al", 0.3384, 0.0014, 0.6774], ["O", 0.817, 0.7422, 0.8521], ["Al", 0.8101, 0.1575, 0.7978], ["O", 0.5043, 0.5621, 0.8634], ["O", 0.2005, 0.8589, 0.6557], ["Al", 0.8314, 0.008, 0.9396], ["Hf", 0.9479, 0.6649, 0.7322], ["O", 0.4964, 0.4742, 0.6561], ["O", 0.1521, 0.8488, 0.757], ["O", 0.7147, 0.1468, 0.7649], ["O", 0.0045, 0.1217, 0.7082], ["Al", 0.2412, 0.4479, 0.7237], ["Al", 0.2672, 0.8411, 0.8721], ["O", 0.4801, 0.6776, 0.9155], ["Al", 0.5516, 0.1376, 0.7867], ["O", 0.5369, 0.3419, 0.7008], ["Al", 0.3581, 0.3012, 0.6764], ["O", 0.3053, 0.6482, 0.6568], ["O", 0.2739, 0.099, 0.7028], ["O", 0.8527, 0.1657, 0.6574], ["O", 0.1759, 0.3753, 0.7609], ["O", 0.2053, 0.1479, 0.8123], ["O", 0.5773, 0.6902, 0.758], ["O", 0.2992, 0.6734, 0.7817], ["O", 0.8462, 0.6729, 0.9628], ["O", 0.4814, 0.4918, 0.9643], ["Al", 0.3612, 0.3976, 0.8485], ["O", 0.9042, 0.0701, 0.8043], ["Al", 0.5864, 0.9296, 0.8414], ["Al", 0.9964, 0.3366, 0.934], ["Hf", 0.3244, 0.0226, 0.9295], ["O", 0.1608, 0.3588, 0.9619], ["O", 0.1523, 0.5032, 0.9181], ["O", 0.1636, 0.8494, 0.9619]]}, "structure_after_r2scan": {"lattice_angstrom": [[9.228, 5.328, 0.0], [-9.228, 5.328, 0.0], [0.0, 0.0, 44.302]], "sites_fractional": [["Si", 0.0007, 0.4995, 0.618], ["Si", 0.1721, 0.8326, 0.6193], ["Si", 0.9978, 0.9904, 0.6194], ["Si", 0.1715, 0.324, 0.6186], ["Si", 0.327, 0.6589, 0.6206], ["Si", 0.3378, 0.1605, 0.6162], ["Si", 0.5, 0.4943, 0.6183], ["Si", 0.67, 0.8353, 0.6193], ["Si", 0.5025, 0.9977, 0.6184], ["Si", 0.6705, 0.3346, 0.6182], ["Si", 0.8342, 0.6646, 0.6181], ["Si", 0.8404, 0.1648, 0.6189], ["C", 0.1675, 0.6652, 0.6042], ["C", 0.3377, 0.9964, 0.6034], ["C", 0.1671, 0.1578, 0.6043], ["C", 0.3342, 0.4956, 0.6055], ["C", 0.4989, 0.828, 0.6061], ["C", 0.5025, 0.3311, 0.6035], ["C", 0.666, 0.6652, 0.6054], ["C", 0.8357, 0.9984, 0.604], ["C", 0.6718, 0.1662, 0.6057], ["C", 0.8344, 0.4992, 0.6039], ["C", 0.0023, 0.8286, 0.6048], ["C", 0.0052, 0.3312, 0.6055], ["Si", 0.1669, 0.6668, 0.562], ["Si", 0.3339, 0.9989, 0.5613], ["Si", 0.166, 0.1645, 0.5617], ["Si", 0.3333, 0.4993, 0.5622], ["Si", 0.4993, 0.8319, 0.5625], ["Si", 0.5006, 0.3332, 0.5613], ["Si", 0.6661, 0.6665, 0.5621], ["Si", 0.8338, 0.9999, 0.5618], ["Si", 0.6677, 0.1667, 0.5621], ["Si", 0.8336, 0.5004, 0.5616], ["Si", 0.0006, 0.8323, 0.562], ["Si", 0.0011, 0.3327, 0.5621], ["C", 0.1667, 0.5, 0.5477], ["C", 0.3333, 0.8333, 0.5477], ["C", 0.1667, 1.0, 0.5477], ["C", 0.3333, 0.3333, 0.5477], ["C", 0.5, 0.6667, 0.5477], ["C", 0.5, 0.1667, 0.5477], ["C", 0.6667, 0.5, 0.5477], ["C", 0.8333, 0.8333, 0.5477], ["C", 0.6667, 1.0, 0.5477], ["C", 0.8333, 0.3333, 0.5477], ["C", 0.0, 0.6667, 0.5477], ["C", 0.0, 0.1667, 0.5477], ["Si", 0.1667, 0.5, 0.5049], ["Si", 0.3333, 0.8333, 0.5049], ["Si", 0.1667, 1.0, 0.5049], ["Si", 0.3333, 0.3333, 0.5049], ["Si", 0.5, 0.6667, 0.5049], ["Si", 0.5, 0.1667, 0.5049], ["Si", 0.6667, 0.5, 0.5049], ["Si", 0.8333, 0.8333, 0.5049], ["Si", 0.6667, 1.0, 0.5049], ["Si", 0.8333, 0.3333, 0.5049], ["Si", 0.0, 0.6667, 0.5049], ["Si", 0.0, 0.1667, 0.5049], ["C", 0.1667, 0.6667, 0.4907], ["C", 0.3333, 0.0, 0.4907], ["C", 0.1667, 0.1667, 0.4907], ["C", 0.3333, 0.5, 0.4907], ["C", 0.5, 0.8333, 0.4907], ["C", 0.5, 0.3333, 0.4907], ["C", 0.6667, 0.6667, 0.4907], ["C", 0.8333, 0.0, 0.4907], ["C", 0.6667, 0.1667, 0.4907], ["C", 0.8333, 0.5, 0.4907], ["C", 0.0, 0.8333, 0.4907], ["C", 0.0, 0.3333, 0.4907], ["Si", 0.1667, 0.6667, 0.4481], ["Si", 0.3333, 0.0, 0.4481], ["Si", 0.1667, 0.1667, 0.4481], ["Si", 0.3333, 0.5, 0.4481], ["Si", 0.5, 0.8333, 0.4481], ["Si", 0.5, 0.3333, 0.4481], ["Si", 0.6667, 0.6667, 0.4481], ["Si", 0.8333, 0.0, 0.4481], ["Si", 0.6667, 0.1667, 0.4481], ["Si", 0.8333, 0.5, 0.4481], ["Si", 0.0, 0.8333, 0.4481], ["Si", 0.0, 0.3333, 0.4481], ["C", 1.0, 0.5, 0.434], ["C", 0.1667, 0.8333, 0.434], ["C", 0.0, 0.0, 0.434], ["C", 0.1667, 0.3333, 0.434], ["C", 0.3333, 0.6667, 0.434], ["C", 0.3333, 0.1667, 0.434], ["C", 0.5, 0.5, 0.434], ["C", 0.6667, 0.8333, 0.434], ["C", 0.5, 1.0, 0.434], ["C", 0.6667, 0.3333, 0.434], ["C", 0.8333, 0.6667, 0.434], ["C", 0.8333, 0.1667, 0.434], ["Si", 1.0, 0.5, 0.3912], ["Si", 0.1667, 0.8333, 0.3912], ["Si", 0.0, 0.0, 0.3912], ["Si", 0.1667, 0.3333, 0.3912], ["Si", 0.3333, 0.6667, 0.3912], ["Si", 0.3333, 0.1667, 0.3912], ["Si", 0.5, 0.5, 0.3912], ["Si", 0.6667, 0.8333, 0.3912], ["Si", 0.5, 1.0, 0.3912], ["Si", 0.6667, 0.3333, 0.3912], ["Si", 0.8333, 0.6667, 0.3912], ["Si", 0.8333, 0.1667, 0.3912], ["C", 0.1667, 0.6667, 0.377], ["C", 0.3333, 0.0, 0.377], ["C", 0.1667, 0.1667, 0.377], ["C", 0.3333, 0.5, 0.377], ["C", 0.5, 0.8333, 0.377], ["C", 0.5, 0.3333, 0.377], ["C", 0.6667, 0.6667, 0.377], ["C", 0.8333, 0.0, 0.377], ["C", 0.6667, 0.1667, 0.377], ["C", 0.8333, 0.5, 0.377], ["C", 0.0, 0.8333, 0.377], ["C", 0.0, 0.3333, 0.377], ["H", 0.1667, 0.6667, 0.3529], ["H", 0.3333, 0.0, 0.3529], ["H", 0.1667, 0.1667, 0.3529], ["H", 0.3333, 0.5, 0.3529], ["H", 0.5, 0.8333, 0.3529], ["H", 0.5, 0.3333, 0.3529], ["H", 0.6667, 0.6667, 0.3529], ["H", 0.8333, 0.0, 0.3529], ["H", 0.6667, 0.1667, 0.3529], ["H", 0.8333, 0.5, 0.3529], ["H", 0.0, 0.8333, 0.3529], ["H", 0.0, 0.3333, 0.3529], ["Si", 0.997, 0.5036, 0.0006], ["Si", 0.1646, 0.8377, 0.0005], ["Si", 0.9937, 0.998, 0.0], ["Si", 0.1629, 0.3367, 0.9992], ["Si", 0.327, 0.6675, 0.9994], ["Si", 0.3334, 0.1719, 0.0002], ["Si", 0.4955, 0.5026, 0.0012], ["Si", 0.6666, 0.8391, 0.9986], ["Si", 0.4992, 0.0056, 0.9986], ["Si", 0.6646, 0.34, 0.0009], ["Si", 0.832, 0.6687, 0.0001], ["Si", 0.8319, 0.168, 0.0001], ["C", 0.1639, 0.6706, 0.0142], ["C", 0.3323, 0.0036, 0.0137], ["C", 0.1636, 0.1684, 0.0127], ["C", 0.329, 0.5027, 0.0144], ["C", 0.4965, 0.8358, 0.0124], ["C", 0.4979, 0.3363, 0.0151], ["C", 0.6652, 0.6702, 0.0134], ["C", 0.8319, 0.0034, 0.0148], ["C", 0.6658, 0.1707, 0.0133], ["C", 0.8315, 0.5027, 0.0148], ["C", 0.9983, 0.8351, 0.0146], ["C", 0.9972, 0.3358, 0.0139], ["Si", 0.1663, 0.6674, 0.0568], ["Si", 0.3332, 0.0004, 0.0566], ["Si", 0.166, 0.1669, 0.0562], ["Si", 0.3323, 0.5005, 0.0567], ["Si", 0.4992, 0.8336, 0.0559], ["Si", 0.4996, 0.3336, 0.0572], ["Si", 0.6666, 0.6675, 0.0563], ["Si", 0.8331, 0.0005, 0.0568], ["Si", 0.6665, 0.1671, 0.0564], ["Si", 0.833, 0.5004, 0.057], ["Si", 0.9996, 0.8334, 0.0569], ["Si", 0.9994, 0.3335, 0.0566], ["C", 0.1667, 0.5, 0.0709], ["C", 0.3333, 0.8333, 0.0709], ["C", 0.1667, 1.0, 0.0709], ["C", 0.3333, 0.3333, 0.0709], ["C", 0.5, 0.6667, 0.0709], ["C", 0.5, 0.1667, 0.0709], ["C", 0.6667, 0.5, 0.0709], ["C", 0.8333, 0.8333, 0.0709], ["C", 0.6667, 1.0, 0.0709], ["C", 0.8333, 0.3333, 0.0709], ["C", 0.0, 0.6667, 0.0709], ["C", 0.0, 0.1667, 0.0709], ["Si", 0.1667, 0.5, 0.1137], ["Si", 0.3333, 0.8333, 0.1137], ["Si", 0.1667, 1.0, 0.1137], ["Si", 0.3333, 0.3333, 0.1137], ["Si", 0.5, 0.6667, 0.1137], ["Si", 0.5, 0.1667, 0.1137], ["Si", 0.6667, 0.5, 0.1137], ["Si", 0.8333, 0.8333, 0.1137], ["Si", 0.6667, 1.0, 0.1137], ["Si", 0.8333, 0.3333, 0.1137], ["Si", 0.0, 0.6667, 0.1137], ["Si", 0.0, 0.1667, 0.1137], ["C", 0.1667, 0.6667, 0.1279], ["C", 0.3333, 0.0, 0.1279], ["C", 0.1667, 0.1667, 0.1279], ["C", 0.3333, 0.5, 0.1279], ["C", 0.5, 0.8333, 0.1279], ["C", 0.5, 0.3333, 0.1279], ["C", 0.6667, 0.6667, 0.1279], ["C", 0.8333, 0.0, 0.1279], ["C", 0.6667, 0.1667, 0.1279], ["C", 0.8333, 0.5, 0.1279], ["C", 0.0, 0.8333, 0.1279], ["C", 0.0, 0.3333, 0.1279], ["Si", 0.1667, 0.6667, 0.1705], ["Si", 0.3333, 0.0, 0.1705], ["Si", 0.1667, 0.1667, 0.1705], ["Si", 0.3333, 0.5, 0.1705], ["Si", 0.5, 0.8333, 0.1705], ["Si", 0.5, 0.3333, 0.1705], ["Si", 0.6667, 0.6667, 0.1705], ["Si", 0.8333, 0.0, 0.1705], ["Si", 0.6667, 0.1667, 0.1705], ["Si", 0.8333, 0.5, 0.1705], ["Si", 0.0, 0.8333, 0.1705], ["Si", 0.0, 0.3333, 0.1705], ["C", 1.0, 0.5, 0.1846], ["C", 0.1667, 0.8333, 0.1846], ["C", 0.0, 0.0, 0.1846], ["C", 0.1667, 0.3333, 0.1846], ["C", 0.3333, 0.6667, 0.1846], ["C", 0.3333, 0.1667, 0.1846], ["C", 0.5, 0.5, 0.1846], ["C", 0.6667, 0.8333, 0.1846], ["C", 0.5, 1.0, 0.1846], ["C", 0.6667, 0.3333, 0.1846], ["C", 0.8333, 0.6667, 0.1846], ["C", 0.8333, 0.1667, 0.1846], ["Si", 1.0, 0.5, 0.2273], ["Si", 0.1667, 0.8333, 0.2273], ["Si", 0.0, 0.0, 0.2273], ["Si", 0.1667, 0.3333, 0.2273], ["Si", 0.3333, 0.6667, 0.2273], ["Si", 0.3333, 0.1667, 0.2273], ["Si", 0.5, 0.5, 0.2273], ["Si", 0.6667, 0.8333, 0.2273], ["Si", 0.5, 1.0, 0.2273], ["Si", 0.6667, 0.3333, 0.2273], ["Si", 0.8333, 0.6667, 0.2273], ["Si", 0.8333, 0.1667, 0.2273], ["C", 0.1667, 0.6667, 0.2416], ["C", 0.3333, 0.0, 0.2416], ["C", 0.1667, 0.1667, 0.2416], ["C", 0.3333, 0.5, 0.2416], ["C", 0.5, 0.8333, 0.2416], ["C", 0.5, 0.3333, 0.2416], ["C", 0.6667, 0.6667, 0.2416], ["C", 0.8333, 0.0, 0.2416], ["C", 0.6667, 0.1667, 0.2416], ["C", 0.8333, 0.5, 0.2416], ["C", 0.0, 0.8333, 0.2416], ["C", 0.0, 0.3333, 0.2416], ["H", 0.1667, 0.6667, 0.2657], ["H", 0.3333, 0.0, 0.2657], ["H", 0.1667, 0.1667, 0.2657], ["H", 0.3333, 0.5, 0.2657], ["H", 0.5, 0.8333, 0.2657], ["H", 0.5, 0.3333, 0.2657], ["H", 0.6667, 0.6667, 0.2657], ["H", 0.8333, 0.0, 0.2657], ["H", 0.6667, 0.1667, 0.2657], ["H", 0.8333, 0.5, 0.2657], ["H", 0.0, 0.8333, 0.2657], ["H", 0.0, 0.3333, 0.2657], ["O", 0.4876, 0.1318, 0.7483], ["O", 0.9558, 0.8329, 0.7128], ["O", 0.6479, 0.3033, 0.7969], ["Al", 0.4893, 0.8334, 0.9071], ["O", 0.9733, 0.1561, 0.9164], ["Al", 0.4769, 0.7374, 0.7805], ["O", 0.4681, 0.2993, 0.8409], ["O", 0.6781, 0.3576, 0.6549], ["O", 0.3559, 0.6209, 0.7206], ["O", 0.683, 0.8483, 0.8625], ["Al", 0.0195, 0.2244, 0.6804], ["O", 0.9165, 0.3244, 0.8028], ["O", 0.9705, 0.9721, 0.9635], ["O", 0.9923, 0.6698, 0.9204], ["O", 0.0928, 0.3991, 0.6986], ["Al", 0.642, 0.4143, 0.8253], ["O", 0.3665, 0.0278, 0.8035], ["O", 0.1797, 0.295, 0.6557], ["O", 0.2997, 0.649, 0.9623], ["O", 0.6568, 0.498, 0.9171], ["O", 0.1138, 0.6564, 0.7095], ["O", 0.0312, 0.8614, 0.811], ["O", 0.8142, 0.6668, 0.6556], ["Al", 0.8354, 0.4339, 0.7874], ["O", 0.8341, 0.1641, 0.9621], ["O", 0.4822, 0.8825, 0.7609], ["O", 0.3505, 0.1816, 0.9629], ["Al", 0.5291, 0.5452, 0.9032], ["Al", 0.1392, 0.5655, 0.6787], ["Al", 0.0979, 0.1243, 0.895], ["Al", 0.9592, 0.7007, 0.836], ["Al", 0.5952, 0.524, 0.7707], ["O", 0.3532, 0.1569, 0.6534], ["Al", 0.1876, 0.9632, 0.7853], ["O", 0.7671, 0.544, 0.7623], ["Al", 0.0187, 0.0163, 0.8251], ["O", 0.1367, 0.0009, 0.917], ["O", 0.8235, 0.3337, 0.9228], ["Al", 0.667, 0.5223, 0.6789], ["Al", 0.1421, 0.6461, 0.9365], ["O", 0.3039, 0.0073, 0.8686], ["O", 0.8396, 0.5214, 0.8229], ["O", 0.1894, 0.0992, 0.7577], ["O", 0.5452, 0.7604, 0.8162], ["Hf", 0.1271, 0.4571, 0.7925], ["Al", 0.8359, 0.8547, 0.8778], ["Al", 0.6664, 0.0061, 0.6768], ["Al", 0.6587, 0.1633, 0.9334], ["Al", 0.0935, 0.0225, 0.7206], ["O", 0.6315, 0.9044, 0.7114], ["Al", 0.8217, 0.5071, 0.936], ["O", 0.2675, 0.3991, 0.8138], ["O", 0.9765, 0.9681, 0.6558], ["O", 0.6373, 0.0578, 0.8193], ["Al", 0.2546, 0.2685, 0.7826], ["O", 0.8021, 0.4966, 0.7031], ["O", 0.2999, 0.8171, 0.9137], ["Al", 0.5546, 0.717, 0.7187], ["O", 0.995, 0.4998, 0.6541], ["O", 0.4326, 0.3517, 0.7651], ["O", 0.2157, 0.2514, 0.8698], ["Al", 0.3423, 0.112, 0.8372], ["O", 0.3928, 0.9199, 0.7089], ["O", 0.5092, 0.0033, 0.6561], ["Al", 0.5011, 0.3491, 0.9407], ["O", 0.843, 0.8521, 0.9162], ["O", 0.5023, 0.029, 0.9615], ["O", 0.6808, 0.8618, 0.9629], ["Al", 0.3968, 0.2209, 0.7326], ["Al", 0.6305, 0.6803, 0.8387], ["Al", 0.8409, 0.8236, 0.6789], ["O", 0.6883, 0.8615, 0.6567], ["O", 0.4368, 0.8422, 0.8674], ["Al", 0.5821, 0.0315, 0.7331], ["O", 0.65, 0.0013, 0.916], ["Al", 0.6888, 0.3114, 0.6929], ["O", 0.5095, 0.1903, 0.9186], ["O", 0.6827, 0.1529, 0.7016], ["O", 0.1127, 0.7113, 0.8517], ["Al", 0.9787, 0.8273, 0.9387], ["O", 0.376, 0.3881, 0.9175], ["O", 0.6701, 0.671, 0.6992], ["O", 0.6622, 0.3583, 0.9636], ["O", 0.3107, 0.3301, 0.7117], ["O", 0.9927, 0.0007, 0.8641], ["O", 0.6084, 0.5495, 0.8101], ["Hf", 0.2807, 0.7686, 0.739], ["O", 0.9992, 0.5276, 0.7654], ["Al", 0.3091, 0.4981, 0.9389], ["O", 0.9944, 0.5089, 0.9633], ["Al", 0.3334, 0.9883, 0.6779], ["O", 0.8105, 0.712, 0.8532], ["Al", 0.8048, 0.1329, 0.7975], ["O", 0.4995, 0.5443, 0.8632], ["O", 0.1959, 0.851, 0.6556], ["Al", 0.8225, 0.993, 0.9391], ["Hf", 0.9409, 0.6454, 0.7331], ["O", 0.4962, 0.4699, 0.6562], ["O", 0.1429, 0.826, 0.757], ["O", 0.7094, 0.125, 0.7646], ["O", 0.9996, 0.1056, 0.7083], ["Al", 0.2333, 0.4287, 0.7237], ["Al", 0.2633, 0.8289, 0.872], ["O", 0.4679, 0.6632, 0.9158], ["Al", 0.5491, 0.115, 0.7861], ["O", 0.5296, 0.3257, 0.7008], ["Al", 0.3616, 0.3006, 0.676], ["O", 0.2997, 0.6384, 0.6569], ["O", 0.2673, 0.0751, 0.7046], ["O", 0.8493, 0.1572, 0.6574], ["O", 0.1668, 0.354, 0.7604], ["O", 0.2058, 0.1287, 0.8133], ["O", 0.5661, 0.6667, 0.7576], ["O", 0.2848, 0.6502, 0.7798], ["O", 0.8475, 0.6675, 0.9632], ["O", 0.4739, 0.4849, 0.9649], ["Al", 0.3507, 0.3794, 0.8489], ["O", 0.9082, 0.0551, 0.8045], ["Al", 0.5787, 0.9042, 0.8417], ["Al", 0.9897, 0.3231, 0.9341], ["Hf", 0.323, 0.0202, 0.9316], ["O", 0.1557, 0.3484, 0.9622], ["O", 0.1464, 0.4913, 0.919], ["O", 0.1648, 0.8448, 0.9624]]}, "definitions": "The barrier for holes is the channel's valence edge less the insulator's, and that for electrons is the insulator's conduction edge less the channel's. By our own rule, the glass's valence edge passes over one filled level for every 20 anions, which in oxides usually puts it 0.2 to 0.7 eV under the highest, and with nitrogen can put it further. Its conduction edge passes over up to as many empty levels that are spread over fewer than ten atoms.", "notes_on_the_results": {"known_limit": "Against 12 measured cases on GaN and SiC, ten of this method's conduction edges were within about 0.8 eV, as often high as low. MgO's was about 3 eV too low, and that of an oxide of Al and Ti 1.5 eV too high. So a change in the barrier for electrons between insulators was no better than predicting none. "}, "run_times": ["r²SCAN and HSE06 on the channel's crystal (8 atoms): 8 s on 16 vCPUs (Intel Xeon).", "melt, quench and vibrations of the glass with PET-MAD, 6 runs (120 atoms): 1,011 to 3,952 s each on 4 vCPUs (AMD EPYC, Intel Xeon).", "r²SCAN relaxation of the glass in the DFT code, 6 runs (120 atoms): 106 to 282 s each on 16 vCPUs (AMD EPYC, Intel Xeon).", "levels of the glass in the DFT code, once with HSE06 and twice with dielectric-dependent PBE0, 6 runs (120 atoms): 231 to 403 s each on 16 vCPUs (AMD EPYC, Intel Xeon).", "melt and quench of the insulator on the channel with PET-MAD, 10 runs (292 atoms): 926 to 2,354 s each on 16 vCPUs (AMD EPYC, Intel Xeon).", "r²SCAN relaxation of the stack in the DFT code, 10 runs (388 atoms): 175 to 316 s each on 16 vCPUs (AMD EPYC, Intel Xeon)."]}